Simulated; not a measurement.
{"formula": "Ba2Zr7O16", "space_group": "R-3", "property": "band gap under pressure", "method": {"name": "r²SCAN, from cells of slightly less and more volume with the shape and atoms relaxed, at 0 K", "program": "dft", "known_error": "In our tests of r²SCAN on nine mostly stiff crystals without moments, the gap's dE/d ln V was on average 1.0 eV from the measured one and its dE/dP 7 meV per GPa, though a soft crystal's error per GPa can be many times that."}, "notes": ["The remaining notes are on the crystal's structure and ground state.", "The gap in r²SCAN is typically 20 to 30% too narrow, by our tests."], "values": {"gap_slope_with_pressure_meV_per_GPa": 17.3, "gap_slope_with_log_volume_eV": -3.23, "least_direct_gap_slope_with_log_volume_eV": -2.65, "hydrostatic_bulk_modulus_GPa": 186}, "structure": {"cell": {"a": 6.479, "c": 27.197}, "sites": [["Ba", "6c", 0, 0, 0.3337], ["Zr", "3a", 0, 0, 0], ["Zr", "18f", 0.0021, 0.3689, 0.8837], ["O", "6c", 0, 0, 0.2342], ["O", "6c", 0, 0, 0.4315], ["O", "18f", 0.0054, 0.2693, 0.9551], ["O", "18f", 0.0132, 0.2889, 0.1374]], "relaxed_in": "r²SCAN", "starting_structure": "a calculated one from the Materials Project"}, "ground_state": {"method": "r²SCAN", "program": "dft", "energy_above_hull_meV_per_atom": 34, "band_gap_eV": 4.35, "magnetic_order": "none"}, "notes_on_the_results": {"notes": ["With 2% less and more volume (steps of 0.02 in ln V), and the shape and atoms relaxed, the pressure changes by +3.89 and −3.56 GPa, which is a bulk modulus of 186 GPa. Each 1% of volume changes a by 0.36% and c by 0.28%.", "The r²SCAN gap changes by +63 meV when squeezed and by −66 meV when stretched, so dE/d ln V is −3.23 eV and dE/dP is 17.3 meV per GPa.", "The least direct gap changes by +51 meV when squeezed and by −55 meV when stretched, so its dE/d ln V is −2.65 eV and its dE/dP is 14.2 meV per GPa."]}, "run_times": {"this_property": ["r²SCAN relaxation in a fixed cell, 5 runs (25 atoms, 196 k-points): from 12 s (2 steps) to 30 s (5 steps) on 16 vCPUs (AMD EPYC), summing to 99 s.", "r²SCAN single point with band energies, 3 runs (25 atoms, 32 k-points, bands at 38 k-points): 8 to 10 s each on 16 vCPUs (AMD EPYC), summing to 26 s.", "Together these used 33 vCPU-minutes."]}}